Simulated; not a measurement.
{"formula": "LiMnNp2O8", "space_group": "Cmmm", "property": "effective masses", "method": {"name": "r²SCAN without spin–orbit coupling or phonons, as the bare bands' conductivity masses, averaged over each edge's carriers at 300 K", "program": "The DFT code and BoltzTraP2 26.3.1"}, "notes": ["A carrier's mass is the harmonic mean over directions.", "The distance to the next band is the least at one k-point, among the states within 0.1 eV of the edge.", "The moments are held in their order, which a real crystal may have lost at 300 K. Another order, even of nearly the same energy, can halve or double a heavy mass.", "Values are capped at 50 mₑ. A heavier mass is only rough, and the interpolation's noise can make it far too light.", "In reality an actinide's 5f bands are much changed by spin–orbit coupling and by correlation, which are left out, so the figures for any edge that is made of them are only a rough guide.", "The remaining notes are on the crystal's structure and ground state.", "A partly filled 5f shell has several states in r²SCAN, and a calculation can end in one that is up to 0.1 eV per atom above the lowest, with another gap and another ranking of the magnetic orders.", "The ground state's moments on neptunium are the spins alone, without the orbital moments that spin–orbit coupling brings. The real moments on neptunium, and their order, may be quite different, or they may vanish.", "r²SCAN puts the filled 5f levels of neptunium too high and the empty ones too low, so the real gap may be much wider than r²SCAN's, as it was by 1.5 to 2 eV in our tests of three dioxides.", "r²SCAN can choose the wrong magnetic order, or give one to a crystal that really has none."], "caution": "Some of these results are doubtful; see the notes after them.", "structure": {"cell": {"a": 6.471, "b": 6.418, "c": 6.959}, "sites": [["Li", "2a", 0, 0, 0], ["Mn", "2d", 0, 0, 0.5], ["Np", "4l", 0, 0.5, 0.2463], ["O", "4i", 0, 0.3071, 0], ["O", "4j", 0, 0.2897, 0.5], ["O", "8o", 0.2054, 0, 0.2642]], "relaxed_in": "r²SCAN", "starting_structure": "a calculated one from the Alexandria database"}, "values": {"electron_mass_mₑ": 4.1, "electron_masses_by_direction_mₑ": {"along b": 1.5, "along a": 20, "along c": "over 50"}, "electron_density_of_states_mass_mₑ": 6.1, "effective_density_of_conduction_states_at_300_K_per_cm3": 3.8e+20, "distance_to_the_next_conduction_band_of_its_spin_eV": 0.34, "hole_mass_mₑ": 5.9, "hole_masses_by_direction_mₑ": {"along a": 2.0, "along b": "over 50", "along c": "over 50"}, "hole_density_of_states_mass_mₑ": 15, "effective_density_of_valence_states_at_300_K_per_cm3": 1.4e+21, "distance_to_the_next_valence_band_of_its_spin_eV": 0.0}, "ground_state": {"method": "r²SCAN", "program": "dft", "energy_above_hull_meV_per_atom": 82, "magnetic_order": "antiferromagnetic"}, "notes_on_the_results": {"notes": ["Electrons: 1.48 mₑ along b, 20.0 along a and 650 along c, with a harmonic mean of 4.14. Their density-of-states mass, with all bands and valleys, is 6.07 mₑ. At the edge's own wavevector, the next band of its spin lies 0.46 eV higher. Among the states within 0.1 eV of the edge, that vertical distance falls to about 0.34 eV.", "Holes: 2.02 mₑ along a, 62 along b and 690 along c, with a harmonic mean of 5.86. Their density-of-states mass, with all bands and valleys, is 14.8 mₑ. At the edge's own wavevector, the next band of its spin lies 0.12 eV lower. Among the states within 0.1 eV of the edge, that vertical distance falls to zero.", "HSE06 puts a band edge in another valley, so the masses may differ from these.", "The gap of these bands, 0.80 eV, is well under HSE06's, 2.35, so their edges may be other states than the real ones, or have other shapes.", "The magnetic cell is twice as large as the crystal's primitive cell. That folds the bands, so the next band can be the same one, brought from another wavevector."], "on_the_method": {"known_error": "We have no test on magnets or on bands as narrow as its electrons' and holes', whose masses depend strongly on the functional, and whose real carriers often hop as small polarons."}}, "run_times": {"this_property": ["r²SCAN single point with band energies, 6 runs (24 atoms, 128 k-points, spin-polarised): from 20 s (bands at 1 k-point) to 98 s (bands at 245 k-points) on 16 vCPUs (Intel Xeon), summing to 6.5 min.", "BoltzTraP2, band interpolation and Boltzmann transport (24 atoms, 10 bands, 349 irreducible k-points): 5 s on 4 vCPUs (AMD EPYC).", "Together these used 1.7 vCPU-hours."]}}